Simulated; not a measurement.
{"fragment": "CH2C(OH)CHCO", "formula": "C4H4O2", "face": "Pt(111)", "about": "Part of a network of reactions for the thermal atomic layer deposition of Pt on itself. The slab was cut from the crystal at rev-vdW-DF2's lattice (a = 3.954 Å), and is 6.8 Å thick, with its lowest 50% of atoms held. In rev-vdW-DF2's tests of this slab with Cl, CO and an adatom, a finer k-mesh than the energies' moved an energy of adsorption by up to 0.02 eV (1.5%), a wider cell (where the site was the same) by 0.03 eV (1.7%), and more held layers by 0.04 eV (2.7%), where the percentages are of those energies' mean size.", "method": "Plane-wave PAW DFT. rev-vdW-DF2 made the structures and vibrations, from starts that learned potentials proposed, and r²SCAN+rVV10, optB88-vdW and RPBE are single points on those structures. optB88-vdW is close kin to rev-vdW-DF2, so their agreement shows little, and RPBE has no dispersion, so it binds large fragments too weakly. A star marks what is adsorbed. Each fragment is alone in its cell on a clean face, where a film that grows is crowded and rough. Energies are electronic, with no zero-point energy unless they say so. The slab is Pt76, with its lowest 38 atoms held, in a cell of 1.29 nm² by 22.5 Å, with a dipole correction. Its k-mesh is 2×2 shifted for structures and 3×3 shifted for energies, which are extrapolated from a Gaussian smearing of 0.2 eV. Each energy had a search for lower electronic states. rev-vdW-DF2's also tested for a magnet, and the other methods have spin only where it found one. Free molecules and solids were relaxed in rev-vdW-DF2 too, in cells and meshes of their own, and each method has one cutoff for them and the slab. Atoms count as bonded within 1.22 times the sum of their covalent radii plus 0.1 Å, and hollows of different stacking aren't told apart. Wavenumbers are with the slab held still, so by the reduced mass the stretch of a bond to one of its atoms is too low, by up to about half where that atom is much the lighter.", "search": "The learned potential PET-MAD relaxed 112 starts, which were made by docking it at random sites. It then tried 96 changes to the lowest. Another learned potential relaxed 144 more starts. DFT relaxed 5 of the proposed structures.", "known_errors": ["Against 9 binding energies of H, O and small molecules on Ru, Rh and Ir, derived from measurements, the mean absolute error was 0.33 eV (29% of the mean size) in rev-vdW-DF2, 0.49 (43%) in r²SCAN+rVV10, 0.33 (29%) in optB88-vdW and 0.29 (25%) in RPBE. In rev-vdW-DF2, all of them were too strong. RPBE's error is mostly that of NH₃ and two alkanes, which it binds too weakly or not at all. In rev-vdW-DF2, 7 differences between them of over 0.2 eV (0.61 on average) were 25% off, and 100% had the right sign. So rev-vdW-DF2 missed our pass mark (0.2 eV and 25%, with differences under 50% off and 85% right in sign). Trends between faces are barely tested. No measured case had a halogen, a precursor or a large ligand, or was on Mo or a compound.", "A random 75 early fragments were searched again, about three times as hard and from another seed. In rev-vdW-DF2 that found a state over 0.1 eV lower (3% of a mean formation energy) in 6 of them, by at most 0.8 eV. The larger ones among them had had about 50 to 65 starts on PET-MAD, where later ones have 112."], "first_starts_that_became_something_else_on_PET-MAD": {"cyclo[C(OH)CH2OCCH]*": 2}, "adsorption_energy_eV": {"reaction": "CH2C(OH)CHCO(g) → CH2C(OH)CHCO*", "rev-vdW-DF2": -2.92, "r²SCAN+rVV10": -3.37, "optB88-vdW": -2.82, "RPBE": -1.42, "range": "1.95 eV, 74% of their mean size (0.55 eV without RPBE)", "signs": "agree"}, "formation_energy_eV": {"reaction": "4 CH4(g) + 2 H2O(g) → CH2C(OH)CHCO* + 8 H2(g)", "rev-vdW-DF2": 4.1, "r²SCAN+rVV10": 4.45, "optB88-vdW": 4.09, "RPBE": 6.09, "range": "2.00 eV, 43% of their mean size (0.36 eV without RPBE)", "signs": "agree"}, "desorption": {"about": "Whole, by detailed balance with an ideal gas, assuming that every collision sticks with no barrier, on 15 sites a nm². It may react sooner. The adsorbate's atoms vibrate harmonically on a rigid slab, with imaginary modes and those under 50 cm⁻¹ raised to that, which understates the entropy of what is loosely bound.", "°C": [200, 300, 400], "rev-vdW-DF2_zero_point_change_on_adsorbing_eV": 0.04, "free_energy_of_adsorption_at_10_Pa_eV": {"rev-vdW-DF2": [-1.4, -1.09, -0.78], "r²SCAN+rVV10": [-1.86, -1.54, -1.23], "optB88-vdW": [-1.3, -0.99, -0.68], "RPBE": [0.09, 0.41, 0.72]}, "log10_rate_constant_per_s": {"rev-vdW-DF2": [-11.0, -5.7, -2.0], "r²SCAN+rVV10": [-15.8, -9.7, -5.4], "optB88-vdW": [-9.9, -4.8, -1.2], "RPBE": [4.9, 7.5, 9.2], "range": [20.7, 17.2, 14.6], "range_without_RPBE": [5.9, 4.9, 4.2]}}, "in_rev-vdW-DF2": {"bonded": "C to 1 Pt (×4)", "bonds_to_the_slab_Å": {"C1–Pt(s)": [2.08], "C4–Pt(s)": [2.16], "C7–Pt(s)": [2.09], "C9–Pt(s)": [2.0]}, "own_bonds_Å": {"C1–C4": 1.5, "C4–O5": 1.38, "C4–C7": 1.52, "C7–C9": 1.51, "C9–O10": 1.2}, "bader_charge_e": 0.01, "bader_charges_e": {"C1": -0.04, "C4": 0.52, "O5": -1.03, "C7": -0.04, "C9": 0.92, "O10": -1.05}, "work_function_eV": {"clean": 5.95, "with_it": 5.63}, "d_band_centre_of_the_bonded_atoms_when_clean_eV": -2.18, "largest_move_of_a_slab_atom_Å": 0.17, "wavenumbers_cm-1": "54 138 148 168 221 283 362 374 396 429 512 568 613 686 717 801 936 951 982 1050 1060 1154 1187 1322 1388 1710 2925 2948 3035 3576", "poses_and_their_eV_above_it_on_the_structures_mesh": [["C to 1 Pt (×4)", 0.0], ["C to 1 Pt (×3)", 0.01], ["C to 1 Pt (×3)", 0.14], ["C to 1 Pt (×2); C to 2 Pt; O to 1 Pt", 0.4]], "structure_Å": "C1 0.00 0.00 2.11; H2 -0.77 0.61 2.61; H3 0.99 0.18 2.54; C4 -0.33 -1.46 2.10; O5 0.40 -2.16 3.03; H6 0.09 -3.08 3.09; C7 -1.82 -1.74 2.01; H8 -2.42 -1.19 2.76; C9 -2.09 -3.23 2.05; O10 -2.25 -3.92 3.02; Pt(s) -0.06 0.63 0.12; Pt(s) 0.27 -2.12 0.13; Pt(s) -2.36 -1.07 0.10; Pt(s) -2.02 -3.87 0.16"}, "run_times": ["a search for a fragment's poses with the learned potential PET-MAD (86 atoms): 566 s on 16 vCPUs (AMD EPYC).", "relaxations with a learned potential, and not DFT (86 atoms): 20 s on one shared H100.", "rev-vdW-DF2 relaxation of a slab, 6 runs (76 to 86 atoms): 85 to 551 s each on 16 vCPUs (AMD EPYC, Intel Xeon).", "rev-vdW-DF2 single point on a slab, with a search for lower electronic states, 4 runs (76 to 86 atoms): 46 to 1,006 s each on 16 vCPUs (AMD EPYC, Intel Xeon).", "r²SCAN+rVV10 single point on a slab, with a search for lower electronic states, 2 runs (76 to 86 atoms): 208 to 446 s each on 16 vCPUs (AMD EPYC, Intel Xeon).", "optB88-vdW single point on a slab, with a search for lower electronic states, 2 runs (76 to 86 atoms): 71 to 73 s each on 16 vCPUs (AMD EPYC).", "RPBE single point on a slab, with a search for lower electronic states, 2 runs (76 to 86 atoms): 78 to 111 s each on 16 vCPUs (AMD EPYC, Intel Xeon).", "rev-vdW-DF2 force constants of an adsorbate by finite differences in the DFT code, 2 runs (86 atoms): 789 to 2,754 s each on 16 vCPUs (Intel Xeon)."]}